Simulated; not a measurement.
{"formula": "C10H12O14Y2", "space_group": "P-1", "property": "Seebeck coefficient against doping and temperature", "of": {"carriers": "holes"}, "method": {"name": "Boltzmann equation at a constant relaxation time, on HSE06's bands with spin–orbit coupling, as our own script fitted them to its levels and r²SCAN's", "program": "The DFT code and BoltzTraP2 26.3.1", "known_error": "In our only tests with gaps over 1 eV in r²SCAN, on three oxides and TiCoSb, whose gaps reach 2.2 eV, it fell short of all 14 measured coefficients, typically by a third."}, "notes": ["BoltzTraP2 interpolated the bands from 62 k-points that symmetry leaves distinct, and misses further points near the edges by about 1 meV.", "Each mass is that of one parabolic band with as many holes and the same conductivity or Seebeck coefficient.", "The values without an axis are for grains of all orientations side by side. In so low a symmetry the axes are the conductivity's principal ones, which are found anew at each doping and temperature.", "While one sign of carrier conducts, the coefficient depends on how the relaxation time changes with energy, and not on its length. The second set of values has scattering in proportion to the density of states, which in doped crystals missed measurements by more, nearly always falling short, and sometimes had the wrong sign.", "The highest power factor is sought among the dopings of 10¹⁷ to 10²¹ per cm³ that give the coefficient the carriers' own sign, and leave the Fermi level within 0.5 eV of the gap.", "Doping only moves the Fermi level in the static crystal's bands, which is crude at 10²¹ per cm³. Phonon drag and polarons are left out, and whether the crystal can be so doped or so heated isn't calculated.", "The remaining notes are on the crystal's structure and ground state.", "The gap in r²SCAN+rVV10 is typically 20 to 30% too narrow, by our tests."], "caution": "Some of these results are doubtful; see the notes after them.", "structure": {"cell": {"a": 6.579, "b": 7.424, "c": 7.952, "alpha": 100.81, "beta": 102.55, "gamma": 100.72}, "sites": [["Y", "2i", 0.0375, 0.1162, 0.2988], ["H", "2i", 0.2061, 0.4861, 0.0632], ["H", "2i", 0.3686, 0.147, 0.0945], ["H", "2i", 0.3563, 0.6356, 0.9636], ["H", "2i", 0.4235, 0.6942, 0.3668], ["H", "2i", 0.4455, 0.4473, 0.7462], ["H", "2i", 0.5154, 0.2186, 0.291], ["C", "2i", 0.1215, 0.5371, 0.5162], ["C", "2i", 0.1485, 0.759, 0.0946], ["C", "2i", 0.2999, 0.6301, 0.0822], ["C", "2i", 0.3394, 0.1603, 0.7321], ["C", "2i", 0.4823, 0.6734, 0.2484], ["O", "2i", 0.0516, 0.7956, 0.9539], ["O", "2i", 0.12, 0.8227, 0.2433], ["O", "2i", 0.2014, 0.7018, 0.6127], ["O", "2i", 0.2029, 0.0919, 0.5814], ["O", "2i", 0.2191, 0.4288, 0.446], ["O", "2i", 0.3143, 0.0873, 0.859], ["O", "2i", 0.3664, 0.1773, 0.2192]], "relaxed_in": "r²SCAN+rVV10", "starting_structure": "a measured one from the Crystallography Open Database"}, "values": {"net_doping_per_cm3": [1e+18, 1e+19, 1e+20, 1e+21], "seebeck_coefficient_microvolt_per_K": {"300 K": [678, 479, 282, 88], "600 K": [724, 525, 326, 122], "900 K": [751, 553, 354, 152]}, "seebeck_coefficient_with_scattering_by_density_of_states_microvolt_per_K": {"300 K": [634, 436, 239, 49], "600 K": [696, 497, 299, 97], "900 K": [729, 531, 332, 131]}, "seebeck_coefficient_by_axis_microvolt_per_K": {"best conducting": {"300 K": [679, 480, 283, 90], "600 K": [722, 523, 324, 118], "900 K": [743, 545, 346, 140]}, "second": {"300 K": [670, 472, 274, 75], "600 K": [714, 516, 317, 111], "900 K": [742, 544, 345, 142]}, "third": {"300 K": [699, 501, 306, 134], "600 K": [780, 581, 384, 192], "900 K": [834, 635, 437, 245]}}, "conductivity_over_relaxation_time_1e18_per_ohm_m_s": {"300 K": [0.0055, 0.055, 0.54, 4.0], "600 K": [0.0031, 0.031, 0.3, 2.4], "900 K": [0.002, 0.02, 0.2, 1.6]}, "conductivity_over_relaxation_time_by_axis_1e18_per_ohm_m_s": {"best conducting": {"300 K": [0.011, 0.11, 1.1, 8.2], "600 K": [0.0063, 0.063, 0.62, 4.9], "900 K": [0.004, 0.04, 0.39, 3.2]}, "second": {"300 K": [0.0044, 0.044, 0.43, 3.0], "600 K": [0.0023, 0.023, 0.23, 1.7], "900 K": [0.0014, 0.014, 0.14, 1.1]}, "third": {"300 K": [0.00081, 0.0081, 0.079, 0.68], "600 K": [0.00061, 0.0061, 0.061, 0.56], "900 K": [0.00055, 0.0055, 0.055, 0.53]}}, "fermi_level_below_the_valence_band_top_eV": {"300 K": [-0.15, -0.09, -0.03, 0.05], "600 K": [-0.36, -0.24, -0.12, 0.01], "900 K": [-0.58, -0.41, -0.23, -0.03]}, "conductivity_mass_in_electron_masses": {"300 K": [5.1, 5.1, 5.3, 7.1], "600 K": [9.1, 9.1, 9.3, 12], "900 K": [14, 14, 14, 17]}, "seebeck_mass_in_electron_masses": {"300 K": [4.2, 4.2, 4.1, 3.1], "600 K": [3.0, 3.0, 2.9, 2.3], "900 K": [2.5, 2.5, 2.4, 2.1]}, "highest_power_factor_over_relaxation_time_1e10_W_per_m_K2_s": {"300 K": 5.4, "600 K": 4.7, "900 K": 4.1}, "doping_at_that_power_factor_per_cm3": {"300 K": 3e+20, "600 K": 4e+20, "900 K": 6e+20}, "seebeck_coefficient_at_that_power_factor_microvolt_per_K": {"300 K": 188, "600 K": 199, "900 K": 200}, "gap_of_these_bands_eV": 5.49}, "ground_state": {"method": "r²SCAN+rVV10", "program": "dft", "energy_above_hull_meV_per_atom": 83, "magnetic_order": "none"}, "notes_on_the_results": {"notes": ["The holes are so heavy that they may hop rather than move in bands, which the calculation assumes.", "The bands are r²SCAN's, corrected by a fit to HSE06's own levels at 40 k-points. Near the edges the fit misses a point that is left out of it by about 4 meV, on average.", "The bands have a gap of 5.49 eV, against a gap of 4.13 eV in r²SCAN with spin–orbit coupling.", "Within 0.3 eV of their top, the valence bands have maxima at the zone-boundary point k = (0.5, 0, 0) (one valley), at the zone-boundary point k = (0, 0.5, 0) (one valley, 0.05 eV lower) and at a point near k = (−0.32, 0.43, 0.08) (2 valleys, 0.23 eV lower). Here k is in the reciprocal axes of the conventional cell. Valleys with a barrier of under 15 meV between them count as one."]}, "run_times": {"this_property": ["r²SCAN single point, 2 runs (38 atoms): 8 s (36 k-points) and 18 s (120 k-points) on 16 vCPUs (AMD EPYC).", "r²SCAN single point with band energies, 2 runs (38 atoms, 36 k-points): 9 s (bands at 29 k-points) and 20 s (bands at 140 k-points) on 16 vCPUs (AMD EPYC).", "r²SCAN+SOC single point with band energies, 3 runs (38 atoms, 36 k-points): from 26 s (bands at 10 k-points) to 53 s (bands at 62 k-points) on 16 vCPUs (AMD EPYC), summing to 1.9 min.", "Gaussian-process model of a hybrid's correction to the bands, 3 runs: 1 to 2 s each on 4 vCPUs (Intel Xeon), summing to 4 s.", "HSE06+SOC single point with band energies, 4 runs (38 atoms, 18 k-points, light settings): from 77 s (bands at 6 k-points) to 87 s (bands at 9 k-points) on 32 vCPUs (AMD EPYC), summing to 5.5 min.", "BoltzTraP2, band interpolation and Boltzmann transport (38 atoms, 15 bands, 62 irreducible k-points): 4 s on 4 vCPUs (Intel Xeon).", "BoltzTraP2, band interpolation and search for valleys (38 atoms, 15 bands, 62 irreducible k-points): 2 s on 4 vCPUs (Intel Xeon).", "Together these used 3.7 vCPU-hours."]}}